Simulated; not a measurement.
{"formula": "Ag2InAl2", "space_group": "P4/mbm", "property": "orbital make-up of the electronic states", "method": {"name": "r²SCAN, with Löwdin's projections of the states", "program": "our DFT code", "known_error": "In our tests on 61 crystals, our DFT code and VASP agreed within 0.05 eV on a centre and 1 point on a share nine times in ten, but another choice of orbitals often changes a share by 10 to 60% of itself, and typically moves a centre by 0.1 eV, or by 0.3 for an early metal's d and 0.7 for a metal's p."}, "notes": ["Our DFT code projects the states on free atoms' orbitals, made orthogonal by Löwdin's method, and our own script averages over energy, so counts and shares are approximate.", "A shell's centre is the mean energy of the middle 80% of its filled states, over all its element's atoms, and its marks are the means around their 10% and 90% points. Its count includes its share of the bonds, so a formally empty shell has one too.", "Energies are from the Fermi level, and states are counted down to −12 eV, or −17 for In 5s, In 5p and Al 3p. A shell may have gaps between its marks, so its centre is a mean and needn't be a level. Weight in a distant band can pull a mark far out, and the centre too.", "Densities of states are of both spins, and are converged to about 5%, except beside narrow peaks and in dips. Those at the Fermi level are averaged over about 0.1 eV, so beside a steep edge they take in its tail.", "The rest of the states lies in shells that aren't named, such as most elements' outer s, or in no orbital, as between the atoms. Most metals' empty p shells aren't projected on, so their neighbours' counts and shares take in part of that weight.", "These states are calculated without spin–orbit coupling, which would split In 5p."], "structure": {"cell": {"a": 8.193, "c": 2.815}, "sites": [["Ag", "4g", 0.1728, 0.6728, 0], ["In", "2a", 0, 0, 0], ["Al", "4h", 0.3773, 0.8773, 0.5]], "relaxed_in": "r²SCAN", "starting_structure": "a calculated one from the Alexandria database"}, "values": {"filled_shells": {"Ag 4d": {"electrons_per_atom": 9.7, "centre_eV": -5.75, "lower_mark_eV": -6.8, "upper_mark_eV": -4.5}, "In 5s": {"electrons_per_atom": 1.3, "centre_eV": -4.94, "lower_mark_eV": -8.6, "upper_mark_eV": -1.2}, "In 5p": {"electrons_per_atom": 1.9, "centre_eV": -3.83, "lower_mark_eV": -7.9, "upper_mark_eV": -0.6}, "Al 3p": {"electrons_per_atom": 2.3, "centre_eV": -3.88, "lower_mark_eV": -7.8, "upper_mark_eV": -0.8}}, "states_at_the_fermi_level_per_eV_per_atom": 0.28, "mean_states_per_eV_per_atom_in_ranges_from_the_fermi_level": {"−1.5 to 0 eV": 0.3, "−0.3 to 0 eV": 0.27, "0 to 0.3 eV": 0.29, "0 to 1.5 eV": 0.36}, "shares_at_the_fermi_level_percent": {"Al 3p": 34, "In 5p": 24, "In 5s": 9, "Ag 4d": 7, "the rest": 26}, "states_at_the_fermi_level_per_eV_per_atom_of_its_element": {"Ag 4d": 0.046, "In 5s": 0.13, "In 5p": 0.33, "Al 3p": 0.24}}, "ground_state": {"method": "r²SCAN", "program": "our DFT code", "energy_above_hull_meV_per_atom": 111, "magnetic_order": "none"}, "notes_on_the_results": {"notes": ["Within 1.5 eV of the Fermi level the density of states, per eV and atom and averaged over about 0.1 eV, is highest (0.42) at +1.00 eV. Within 1.5 eV of the Fermi level it is lowest (0.27) at −0.20 eV."]}, "run_times": {"this_property": ["Our DFT code, r²SCAN single point with density of states (10 atoms, 325 k-points, 1,472-point k-mesh for the density of states): 18 s on 16 vCPUs (Intel Xeon)."]}}